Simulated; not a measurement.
{"formula": "C12H12BrPS", "space_group": "P-1", "property": "spin–orbit splittings at the band edges", "method": {"name": "r²SCAN with spin–orbit coupling", "program": "dft", "known_error": "In our tests on 11 semiconductors with no atom heavier than tellurium, r²SCAN's split-off energies were typically 5% under the measured ones (in Carrier and Wei, arXiv:cond-mat/0403409), while its gaps are usually too narrow, and its spin splittings have had only one test against measurement (Sakano et al., arXiv:1205.3005)."}, "notes": ["The bands, and so the gap, were made self-consistent with spin–orbit coupling, with no atom moved.", "The crystal has an inversion, which with time reversal keeps every level twofold, so no band's spins are split.", "Coordinates of k are in the reciprocal axes of the conventional cell.", "The remaining notes are on the crystal's structure and ground state.", "In a crystal of molecules, the gap in r²SCAN+rVV10 was typically 35 to 45% narrower than by G₀W₀ in our tests."], "structure": {"cell": {"a": 7.362, "b": 7.484, "c": 11.861, "alpha": 94.87, "beta": 98.17, "gamma": 110.43}, "sites": [["C", "2i", 0.0181, 0.2274, -0.0174], ["C", "2i", 0.0589, 0.6967, 0.933], ["C", "2i", 0.0653, 0.4236, 0.1641], ["C", "2i", 0.1538, 0.7823, 0.5369], ["C", "2i", 0.22, 0.2716, -0.005], ["C", "2i", 0.2381, 0.0704, 0.3694], ["C", "2i", 0.258, 0.7578, 0.4416], ["C", "2i", 0.2688, 0.4683, 0.1764], ["C", "2i", 0.3033, 0.904, 0.3608], ["C", "2i", 0.3186, 0.6096, 0.4205], ["C", "2i", 0.3459, 0.3922, 0.0919], ["C", "2i", 0.404, 0.8617, 0.2829], ["H", "2i", 0.0046, 0.4843, 0.2289], ["H", "2i", 0.0043, 0.7719, 0.5014], ["H", "2i", 0.0796, 0.8664, 0.0931], ["H", "2i", 0.077, 0.0193, 0.3455], ["H", "2i", 0.1457, 0.6725, 0.5928], ["H", "2i", 0.2776, 0.1456, 0.4576], ["H", "2i", 0.2162, 0.7276, 0.9444], ["H", "2i", 0.2273, 0.9248, 0.5884], ["H", "2i", 0.2794, 0.2131, 0.9288], ["H", "2i", 0.3018, 0.4942, 0.4722], ["H", "2i", 0.3022, 0.1719, 0.3122], ["H", "2i", 0.504, 0.4282, 0.103], ["P", "2i", 0.4358, 0.6355, 0.298], ["S", "2i", 0.2923, 0.3541, 0.6858], ["Br", "2i", 0.5031, 1.0066, 0.1696]], "relaxed_in": "r²SCAN+rVV10", "starting_structure": "a measured one from the Crystallography Open Database"}, "values": {"r²SCAN_gap_without_the_coupling_eV": 2.61, "r²SCAN_gap_with_the_coupling_eV": 2.61, "valence_top_at": "near k = (0.04, 0.04, −0.42)", "conduction_bottom_at": "Γ", "valence_spin_splitting_meV": 0, "valence_spin_splitting_coefficient_α_eV_Å": 0, "conduction_spin_splitting_meV": 0, "conduction_spin_splitting_coefficient_α_eV_Å": 0}, "ground_state": {"method": "r²SCAN+rVV10", "program": "dft", "energy_above_hull_meV_per_atom": 179, "magnetic_order": "none"}, "notes_on_the_results": {"notes": ["Without the coupling, neither edge is a threefold level that lies clear of the other bands, so no split-off energy is given.", "The remaining notes are on the crystal's structure and ground state.", "Its volume ends 6% smaller than in the measured structure from which it began. The calculation leaves out thermal and zero-point expansion."]}, "run_times": {"this_property": ["r²SCAN single point, 2 runs (54 atoms): 12 s (18 k-points) and 29 s (75 k-points) on 16 vCPUs (Intel Xeon).", "r²SCAN single point with band energies, 3 runs (54 atoms, 18 k-points): from 9 s (bands at 30 k-points) to 49 s (bands at 95 k-points) on 16 vCPUs, summing to 74 s.", "r²SCAN+SOC single point with band energies (54 atoms, 18 k-points, with a search for the band edges over many further k-points): 42 s on 16 vCPUs (Intel Xeon).", "Together these used 42 vCPU-minutes."]}}